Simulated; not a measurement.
{"material": "amorphous Si₆₉Ba₂₅Al₆ oxide", "nominal_atomic_percent": {"Al": 2.21, "Ba": 9.19, "O": 63.24, "Si": 25.37}, "how_its_cells_were_made": "The learned potential PET-MAD-S 1.6 cooled 6 melts of about 98 atoms (starting temperature 4000 to 4400 K) at 87 to 97 K/ps, with its pressure corrected to DFT's, to 45% of their starting temperature, and then to 300 K in a few ps. VASP, in r²SCAN+rVV10 without spin, then relaxed each glass's atoms and volume at 0 K. Springs kept the hot anions from pairing. So fast a quench leaves more disorder than a real glass has, and the composition may really crystallise or unmix.", "cell": "Number 1 of 6. One cell's values scatter about the glass's.", "atoms_in_the_cell": {"Al": 2, "Ba": 9, "O": 62, "Si": 25}, "structure": {"method": "A learned potential's quench, last relaxed in r²SCAN+rVV10 by our DFT code.", "cubic_cell_side_angstrom": 11.421, "positions_angstrom": {"Al": [[7.63, 6.43, 9.6], [10.08, 10.12, 10.8]], "Ba": [[0.46, 11.23, 7.34], [9.27, 7.49, 1.87], [3.63, 2.89, 1.76], [8.76, 0.7, 4.12], [4.28, 4.47, 5.12], [4.0, 8.62, 6.46], [4.13, 6.8, 11.0], [9.07, 8.18, 6.21], [5.5, 2.88, 8.47]], "O": [[8.04, 5.14, 2.86], [4.55, 8.97, 9.15], [8.07, 6.33, 7.92], [7.11, 9.53, 8.35], [5.73, 10.97, 6.7], [0.97, 1.55, 1.55], [10.88, 8.57, 11.02], [9.78, 2.01, 1.54], [5.96, 0.11, 4.08], [3.64, 0.04, 5.31], [1.78, 9.59, 3.67], [6.58, 7.71, 10.17], [7.94, 8.18, 3.81], [2.96, 2.34, 4.18], [1.5, 4.16, 9.54], [6.92, 4.88, 9.98], [10.29, 4.24, 9.17], [6.3, 10.33, 10.74], [8.91, 1.68, 10.4], [6.58, 10.07, 1.95], [7.87, 3.44, 0.58], [11.14, 11.33, 11.4], [0.22, 3.88, 2.42], [1.12, 4.61, 4.72], [1.97, 6.63, 8.66], [0.36, 6.37, 6.57], [3.33, 5.51, 1.91], [3.16, 6.83, 4.35], [1.37, 8.81, 7.26], [5.91, 6.47, 3.43], [2.1, 1.61, 6.75], [6.36, 7.58, 5.89], [3.97, 4.97, 9.09], [9.16, 3.13, 4.33], [5.44, 2.05, 5.93], [8.4, 3.75, 7.44], [1.89, 10.46, 1.19], [0.07, 5.97, 10.78], [8.31, 5.46, 5.48], [5.34, 3.17, 11.21], [9.07, 6.78, 10.54], [8.68, 9.9, 0.41], [11.16, 10.89, 2.64], [1.09, 0.47, 4.69], [10.88, 7.51, 8.64], [2.2, 4.59, 7.06], [7.5, 0.79, 0.96], [9.71, 10.84, 9.22], [7.52, 0.72, 8.39], [5.36, 8.94, 3.97], [11.03, 3.82, 6.72], [10.82, 9.95, 5.06], [6.07, 4.77, 6.91], [4.03, 10.55, 2.47], [9.99, 1.79, 8.06], [1.03, 6.43, 2.76], [2.98, 8.1, 1.91], [5.69, 3.82, 3.03], [6.28, 5.46, 0.99], [10.26, 5.61, 3.83], [8.37, 10.76, 6.32], [11.32, 3.34, 11.36]], "Si": [[5.49, 10.29, 3.13], [9.02, 0.87, 9.02], [7.59, 5.13, 6.92], [7.21, 10.84, 7.38], [2.49, 5.06, 8.6], [2.72, 6.68, 2.83], [6.48, 7.74, 4.31], [0.57, 11.39, 1.31], [0.49, 10.51, 4.08], [2.69, 9.64, 2.33], [9.92, 3.43, 7.82], [0.84, 7.41, 7.76], [10.57, 7.21, 10.21], [7.25, 10.63, 0.59], [2.47, 1.27, 5.24], [11.25, 2.71, 1.4], [6.41, 5.16, 2.61], [0.79, 4.82, 6.27], [6.06, 9.14, 9.57], [8.91, 4.67, 4.17], [6.54, 4.18, 11.38], [0.07, 4.44, 10.22], [8.5, 1.99, 0.5], [5.18, 0.57, 5.51], [0.33, 5.15, 3.41]]}}, "density": {"method": "The volume that VASP's r²SCAN+rVV10 gave after the learned potential's quench.", "known_error": "It was 4% from the measured density (root mean square) in 45 oxide glasses and dense films.", "g_per_cm3": 3.33}, "thermal_conductivity": {"method": "Calculated by the harmonic theory of Allen and Feldman, in r²SCAN+rVV10 without spin, by our plane-wave PAW DFT code. That relaxed the cell's atoms again at its volume, to 0.003 eV/Å, and found its force constants by perturbation theory, at 500 eV and Γ. They were interpolated to 4×4×4 wavevectors, with the long-ranged forces of the Born charges. A mode's diffusivity sums its couplings to the others by the heat flux, and we gave that sum's delta function a Gaussian's standard deviation of 1.4 meV, which is four spacings of the lower half of the modes. The modes have Bose–Einstein statistics, and the structure is frozen at every temperature. Anharmonicity, the long free paths of sound waves, any electrons' heat and a film's interfaces are left out.", "known_error": "It usually reads low, and it failed its check on films. For about 55 bulk oxide glasses at room temperature, it gave a median 0.8 of the measured value, and 0.65 to 1.1 for eight in ten. About a quarter of those were measured as diffusivities, which we multiplied by our own heat capacities. For 19 oxide and nitride films the median was 0.8 too, but that range was 0.5 to 1.6, and it predicted the changes between one laboratory's films no better than assuming none. In–Zn and In–Ga–Zn oxides read 0.45 to 0.75, and no oxide of Hf or Zr could be checked. Other temperatures are nearly unchecked, and the cold values can be much lower still, as Si₃N₄'s was at 100 K.", "at_300_k_w_per_m_k": 0.624, "along_x_y_and_z_at_300_k_w_per_m_k": [0.528, 0.658, 0.685], "by_temperature_w_per_m_k": {"100 K": 0.33, "150 K": 0.442, "200 K": 0.521, "250 K": 0.579, "300 K": 0.624, "400 K": 0.685, "500 K": 0.725, "600 K": 0.75}}, "dielectric_response": {"method": "Perturbation theory in r²SCAN+rVV10 by our DFT code, on a shifted 2×2×2 mesh, with the ions' part from the harmonic modes at Γ. One soft mode can dominate that part in a cell.", "known_error": "These weren't themselves checked against measurements. In 356 oxide cells both constants were a median 2% above those of a method in VASP, whose static constant erred by about 25% against measured oxides. That one was 1.6 to 1.8 times too high for five of nine films with much La or Zr, and only 0.4 to 0.6 of the four highest measured constants, those of Nb₂O₅, SrTa₂O₆, LaLuO₃ and a bismuth borate.", "electronic_dielectric_constant": 2.51, "static_dielectric_constant": 7.2, "mean_born_charges_e": {"Al": 2.66, "Ba": 2.61, "O": -1.73, "Si": 3.13}}, "run_times": ["r²SCAN+rVV10 relaxation, perturbation theory with a field and Allen–Feldman sums in our DFT code (98 atoms): 481 s on 16 vCPUs (AMD EPYC)."]}